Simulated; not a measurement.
{"formula": "Hf4SiC2P", "space_group": "P-6m2", "property": "electric field gradients and quadrupole couplings", "method": {"name": "r²SCAN", "program": "dft", "known_error": "In our tests on 74 crystals, 83 quadrupole couplings of various elements lay typically 10% from the measured ones, and within 25% four times in five, though small ones can be far off."}, "notes": ["The gradients are for atoms at rest. Vzz is the tensor's principal value of largest size. A coupling is the size of eQVzz/h, for the isotope's tabulated quadrupole moment Q (Stone, IAEA, INDC(NDS)-0833, 2021). A site's number counts its element's sites in the structure's order.", "Spin–orbit coupling is left out, which can move the gradients at and beside Hf. In our tests it moved some heavy elements' by next to nothing, and Bi's in Bi₂Se₃ by over half."], "caution": "Some of these results are doubtful; see the notes after them.", "values": {"sites": {"Hf1": {"Vzz_1e21_V_per_m2": -4.69, "asymmetry": 0.0, "Vzz_axis": "along c", "isotope": "177Hf", "quadrupole_coupling_size_MHz": 382, "highest_NQR_line_MHz": 81.9}, "Hf2": {"Vzz_1e21_V_per_m2": 0.46, "asymmetry": 0.0, "Vzz_axis": "along c", "isotope": "177Hf", "quadrupole_coupling_size_MHz": 37.7, "highest_NQR_line_MHz": 8.07}, "Si": {"Vzz_1e21_V_per_m2": -8.16, "asymmetry": 0.0}, "C": {"Vzz_1e21_V_per_m2": 0.18, "asymmetry": 0.0}, "P": {"Vzz_1e21_V_per_m2": 0.01}}}, "structure": {"cell": {"a": 3.354, "c": 12.594}, "sites": [["Hf", "2g", 0, 0, 0.3605], ["Hf", "2h", "1/3", "2/3", 0.1607], ["Si", "1a", 0, 0, 0], ["C", "2i", "2/3", "1/3", 0.2596], ["P", "1d", "1/3", "2/3", 0.5]], "relaxed_in": "r²SCAN", "starting_structure": "a calculated one from the Open Quantum Materials Database"}, "ground_state": {"method": "r²SCAN", "program": "dft", "energy_above_hull_meV_per_atom": 81, "magnetic_order": "none"}, "notes_on_the_results": {"notes": ["At Si, C and P, a coarser mesh of k-points may change the gradient by up to a quarter, or by 0.04 × 10²¹ V/m² where it is small.", "At P the asymmetry comes out as 0.00. Only Vzz is given as a value, and it shows only that the gradient is near zero, since in a metal so small a one may be mostly the k-mesh's noise."]}, "run_times": {"this_property": ["r²SCAN single point with electric field gradients (8 atoms, 4,032 k-points): 23 s on 16 vCPUs (AMD EPYC).", "r²SCAN single point with electric field gradients (8 atoms, 1,805 k-points): 38 s on 4 vCPUs (AMD EPYC).", "Together these used 8.7 vCPU-minutes."]}}